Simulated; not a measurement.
{"formula": "KErO2", "space_group": "R-3m", "property": "point defect", "of": {"defect": "interstitial H"}, "method": {"name": "DD-RSH-CAM supercell at one k-point, with the atoms held where r²SCAN left them after a search in PBEsol, and corrected for its size", "program": "VASP 6.6.1, with our DFT code for the band gap and the permittivities, and pydefect 0.10.1 for the correction", "known_error": "Hydrogen's levels were 0.13 eV from measured ones on average in eight semiconductors, though in wide gaps it came out deep where a shallow state is also seen."}, "notes": ["Charges from +1 to −1 were calculated, in a supercell of 64 atoms whose images lie 10.0 Å apart. There, at one mean-value k-point, away from Γ, VASP relaxed ten defect structures with PBEsol, and then, with r²SCAN, the best at each charge that the defect held. A relaxation stops, often at its first step in the second functional, once it is predicted to gain under 4 meV more in the first or 8 meV in the second, and that gain is counted. One that runs out of steps may have up to 50 meV left. The size correction (after Kumagai and Oba) uses a static permittivity of 8.4 to 15.4 by axis.", "Only its likeliest places were calculated, so a lower one may have been missed. Only the nearest neighbours are listed, so longer bonds may be left out.", "In our tests on nine oxides of Zn, Cd or main-group metals, DD-RSH-CAM's gap was always wider than the measured one, by 0.7 eV on average. So this gap may be too wide, and levels may lie nearer one edge or both than is given.", "The remaining notes are on the crystal's structure and ground state.", "Er is calculated as trivalent, with its 4f electrons held in the core, so their moment and levels are left out. Its PAW file is pslibrary's, regenerated with an added f projector that was set by agreement with VASP.", "The gap in r²SCAN is usually too narrow, but the 4f levels that are left out, above all Pr's and Tb's, can really lie inside a wide gap, and make the real one narrower still."], "caution": "The crystal's structure or ground state is in some doubt; see the notes after the results.", "values": {"host_band_gap_eV": 7.34, "stable_charges": [1, -1], "transition_levels": [{"charges": "+1/-1", "above_valence_band_eV": 5.04, "below_conduction_band_eV": 2.3}]}, "structure": {"cell": {"a": 3.409, "c": 18.545}, "sites": [["K", "3a", 0, 0, 0], ["Er", "3b", 0, 0, 0.5], ["O", "6c", 0, 0, 0.2282]], "relaxed_in": "r²SCAN", "starting_structure": "a calculated one from the Materials Project"}, "ground_state": {"method": "r²SCAN", "program": "our DFT code", "energy_above_hull_meV_per_atom": 0, "magnetic_order_without_4f_moments": "none"}, "notes_on_the_results": {"notes": ["VASP then ran DD-RSH-CAM on three of the defect's structures and on the perfect cell, with the atoms held. Those are the states that were stable in r²SCAN or might become so, and the hybrid hasn't tested any other charge. The valence-band top is the perfect cell's highest level, moved by r²SCAN's step from its k-point to the true top, and the gap of 7.3 eV is DD-RSH-CAM's by our DFT code. The 4f electrons of Er are held in the core, so any band edge, level or trapping that they would bring is left out. DD-RSH-CAM's share of exact exchange falls from 100% at short range to 30% at long range, which is the inverse of the crystal's electronic permittivity, and is half way between at 0.3 Å.", "As the Fermi level rises through the gap, the defect's charge goes from +1 to −1. (+1/−1) lies 5.04 eV above the valence-band top and 2.30 eV below the conduction-band bottom. It takes more than one electron at once (negative U), and there the charge 0 lies 1.37 eV higher.", "Counting from the valence-band top, the study from r²SCAN's energies, in HSE06's gap of 5.6 eV, has (+1/−1) at 3.65 eV. That puts (+1/−1) 1.99 eV below HSE06's conduction-band bottom.", "At a charge of +1, it has 1 O at 0.97 Å. At a charge of −1, it has 1 Er at 1.95 Å and 3 K at 2.25 Å.", "The remaining notes are on the crystal's structure and ground state.", "Learned potentials relaxed some other structures of this formula and put them higher, and DFT didn't calculate them, so one may still be lower."]}, "run_times": {"this_property": ["Our DFT code, r²SCAN DFPT permittivity and Born charges with their ground state (4 atoms, 196 k-points, 256-point k-mesh for the field's response in a reduced basis, 480-point k-mesh for the sum of the electric susceptibility): 1.8 min on 4 vCPUs (AMD EPYC).", "Our DFT code, RPA@r²SCAN dielectric matrix at one q-point with its ground state (4 atoms, 16 k-points, 559 empty bands, 150 eV screening cutoff): 8 s on 4 vCPUs (Intel Xeon).", "Our DFT code, DD-RSH-CAM single point (4 atoms, 100 k-points): 8 s on 16 vCPUs (AMD EPYC).", "Our DFT code, DD-RSH-CAM's screened stand-in single point with band energies (4 atoms, 100 k-points, bands at 1 k-point): 15 s on 16 vCPUs (Intel Xeon).", "Our DFT code, r²SCAN single point (4 atoms, 196 k-points): 5 s on 4 vCPUs (AMD EPYC).", "Our DFT code, HSE06 single point with band energies (4 atoms, 100 k-points, bands at 1 k-point): 14 s on 16 vCPUs (AMD EPYC).", "Our DFT code, r²SCAN single point with band energies (4 atoms, 432 k-points, bands at 4 k-points): 6 s on 4 vCPUs (AMD EPYC).", "Our DFT code, r²SCAN DFPT Γ-point phonons, permittivity and Born charges with their ground state (4 atoms, 196 k-points, 256-point k-mesh for the field's response in a reduced basis, 480-point k-mesh for the sum of the electric susceptibility): 1.8 min on 4 vCPUs (AMD EPYC).", "pydefect, finite-size charge corrections, 12 runs: 2 to 3 s each on 4 vCPUs (AMD EPYC), summing to 29 s.", "Its runs, timed or not, include those on the perfect crystal, and the semilocal search for the defect's structures."]}}